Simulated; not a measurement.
{"series": "A free film of rock salt (Fm-3m) MgO with (210) faces, 16 layers of cations thick, in a 2×1 cell, at its crystal's own lattice, with n × (H2O taken up) on each face of the cell", "what_changes": "the number n", "about": "These values are gathered from the members' own records, and the series may have further members that aren't given here. A pair of members is compared in the methods that have both. The methods disagree on it if two put it in opposite orders, each by more than any stated margin, and it's otherwise too close to tell if one is within that margin. Signs are counted likewise. A percentage is null where the mean size is within the margin. Agreement between methods doesn't show that they're right.", "quantities": [{"quantity": "the mean surface energy of its two faces, against free H2O at 0 K, in J/m²", "methods_and_checks": ["Single points, in VASP unless another code is named, on r²SCAN+rVV10 structures that the learned potential PET-MAD searched, at 0 K with static nuclei. One-shot HSE06 is HSE06's energy and levels on r²SCAN+rVV10's orbitals, without self-consistency. r²SCAN+rVV10's adsorption energies of water, with no vibrations, against 10 heats measured on oxides' powders: 39% off on average (our mark is 25%), and 10 are too large in size; the changes between them are 59% off (mark 50%), and 26 of 33 go the right way. This missed our marks. r²SCAN+rVV10's adsorption energies of water and ammonia, with no vibrations, against 6 from thermal desorption off single faces of TiO2 and MgO: 24% off on average (our mark is 25%), and 5 are too large in size; the changes between them are 40% off (mark 50%), and 6 of 6 go the right way. This met our marks. r²SCAN+rVV10's surface energies with water, against 7 measured on powders: 62% off on average (our mark is 25%), and 0 are too large in size; the changes between them are 92% off (mark 50%), and 13 of 17 go the right way. This missed our marks. A search with twice the effort, from another seed, found a lower form, by over 0.02 J/m², in 3 of 34 films with an ending or moved ions that keep their phase. The largest gain was 0.09 J/m², or 8% of their mean surface energy. The records give the forms so found, but a film with no such start may have missed as much."], "members": [{"member": "n = 2", "r²SCAN+rVV10": 0.335, "r²SCAN": 0.245, "PBEsol": 0.256, "LDA": 0.153, "one-shot HSE06": 0.27}, {"member": "n = 4", "r²SCAN+rVV10": -0.616, "r²SCAN": -0.598, "PBEsol": -0.611, "LDA": -1.002, "one-shot HSE06": -0.421}], "agreement": {"margin": 0.02, "all methods": {"on_each_member's_sign": {"agree": 2, "disagree": 0}, "on_each_pair's_order": {"agree": 1, "disagree": 0}}, "r²SCAN against r²SCAN+rVV10": {"on_each_member's_sign": {"agree": 2, "disagree": 0}, "on_each_pair's_order": {"agree": 1, "disagree": 0}, "mean_difference": -0.036, "mean_absolute_difference_as_percent_of_the_mean_size": 11.4, "mean_absolute_difference_in_changes_between_members_as_percent_of_their_mean_size": 11.4}, "PBEsol against r²SCAN+rVV10": {"on_each_member's_sign": {"agree": 2, "disagree": 0}, "on_each_pair's_order": {"agree": 1, "disagree": 0}, "mean_difference": -0.037, "mean_absolute_difference_as_percent_of_the_mean_size": 8.8, "mean_absolute_difference_in_changes_between_members_as_percent_of_their_mean_size": 8.8}, "LDA against r²SCAN+rVV10": {"on_each_member's_sign": {"agree": 2, "disagree": 0}, "on_each_pair's_order": {"agree": 1, "disagree": 0}, "mean_difference": -0.284, "mean_absolute_difference_as_percent_of_the_mean_size": 59.7, "mean_absolute_difference_in_changes_between_members_as_percent_of_their_mean_size": 21.5}, "one-shot HSE06 against r²SCAN+rVV10": {"on_each_member's_sign": {"agree": 2, "disagree": 0}, "on_each_pair's_order": {"agree": 1, "disagree": 0}, "mean_difference": 0.065, "mean_absolute_difference_as_percent_of_the_mean_size": 27.3, "mean_absolute_difference_in_changes_between_members_as_percent_of_their_mean_size": 27.3}}}, {"quantity": "the film's energy over the compound's usual crystal, against free H2O at 0 K, in meV per cation", "methods_and_checks": ["Single points, in VASP unless another code is named, on r²SCAN+rVV10 structures that the learned potential PET-MAD searched, at 0 K with static nuclei. One-shot HSE06 is HSE06's energy and levels on r²SCAN+rVV10's orbitals, without self-consistency. r²SCAN+rVV10's adsorption energies of water, with no vibrations, against 10 heats measured on oxides' powders: 39% off on average (our mark is 25%), and 10 are too large in size; the changes between them are 59% off (mark 50%), and 26 of 33 go the right way. This missed our marks. r²SCAN+rVV10's adsorption energies of water and ammonia, with no vibrations, against 6 from thermal desorption off single faces of TiO2 and MgO: 24% off on average (our mark is 25%), and 5 are too large in size; the changes between them are 40% off (mark 50%), and 6 of 6 go the right way. This met our marks. r²SCAN+rVV10's surface energies with water, against 7 measured on powders: 62% off on average (our mark is 25%), and 0 are too large in size; the changes between them are 92% off (mark 50%), and 13 of 17 go the right way. This missed our marks. A search with twice the effort, from another seed, found a lower form, by over 0.02 J/m², in 3 of 34 films with an ending or moved ions that keep their phase. The largest gain was 0.09 J/m², or 8% of their mean surface energy. The records give the forms so found, but a film with no such start may have missed as much."], "members": [{"member": "n = 2", "r²SCAN+rVV10": 51.3, "r²SCAN": 37.5, "PBEsol": 39.2, "LDA": 23.4, "one-shot HSE06": 41.3}, {"member": "n = 4", "r²SCAN+rVV10": -94.2, "r²SCAN": -91.5, "PBEsol": -93.4, "LDA": -153.2, "one-shot HSE06": -64.4}], "agreement": {"margin": 3.0, "all methods": {"on_each_member's_sign": {"agree": 2, "disagree": 0}, "on_each_pair's_order": {"agree": 1, "disagree": 0}}, "r²SCAN against r²SCAN+rVV10": {"on_each_member's_sign": {"agree": 2, "disagree": 0}, "on_each_pair's_order": {"agree": 1, "disagree": 0}, "mean_difference": -5.55, "mean_absolute_difference_as_percent_of_the_mean_size": 11.3, "mean_absolute_difference_in_changes_between_members_as_percent_of_their_mean_size": 11.3}, "PBEsol against r²SCAN+rVV10": {"on_each_member's_sign": {"agree": 2, "disagree": 0}, "on_each_pair's_order": {"agree": 1, "disagree": 0}, "mean_difference": -5.65, "mean_absolute_difference_as_percent_of_the_mean_size": 8.9, "mean_absolute_difference_in_changes_between_members_as_percent_of_their_mean_size": 8.9}, "LDA against r²SCAN+rVV10": {"on_each_member's_sign": {"agree": 2, "disagree": 0}, "on_each_pair's_order": {"agree": 1, "disagree": 0}, "mean_difference": -43.4, "mean_absolute_difference_as_percent_of_the_mean_size": 59.7, "mean_absolute_difference_in_changes_between_members_as_percent_of_their_mean_size": 21.4}, "one-shot HSE06 against r²SCAN+rVV10": {"on_each_member's_sign": {"agree": 2, "disagree": 0}, "on_each_pair's_order": {"agree": 1, "disagree": 0}, "mean_difference": 9.9, "mean_absolute_difference_as_percent_of_the_mean_size": 27.4, "mean_absolute_difference_in_changes_between_members_as_percent_of_their_mean_size": 27.4}}}, {"quantity": "the film's gap, in eV", "methods_and_checks": ["Single points, in VASP unless another code is named, on r²SCAN+rVV10 structures that the learned potential PET-MAD searched, at 0 K with static nuclei. One-shot HSE06 is HSE06's energy and levels on r²SCAN+rVV10's orbitals, without self-consistency. The crystals' ionisation energies in HSE06, one-shot or self-consistent, against 9 from photoemission on oxides and GaN: 7% off on average (our mark is 10%), and 3 are too large in size; the changes between them are 71% off (mark 50%), and 24 of 27 go the right way. This missed our marks. A search with twice the effort, from another seed, found a lower form, by over 0.02 J/m², in 3 of 34 films with an ending or moved ions that keep their phase. The largest gain was 0.09 J/m², or 8% of their mean surface energy. The records give the forms so found, but a film with no such start may have missed as much. With hydrogen on the faces, the levels depend on which of several nearly tied arrangements is lowest. In 33 of our first 94 watered films with several forms, those within 0.1 eV of each other differed by over 0.5 eV in the vacuum's step, and by up to 1.9 eV, or 30% of an ionisation energy. One-shot gaps are wider than self-consistent ones by 10% in TiO2, 32% in CeO2, and within 5% of them in our other compounds that had both."], "members": [{"member": "n = 2", "r²SCAN+rVV10": 4.09, "one-shot HSE06": 4.91}, {"member": "n = 4", "r²SCAN+rVV10": 3.49, "one-shot HSE06": 4.22}], "agreement": {"margin": 0.05, "one-shot HSE06 against r²SCAN+rVV10": {"on_each_member's_sign": {"agree": 2, "disagree": 0}, "on_each_pair's_order": {"agree": 1, "disagree": 0}, "mean_difference": 0.775, "mean_absolute_difference_as_percent_of_the_mean_size": 20.4, "mean_absolute_difference_in_changes_between_members_as_percent_of_their_mean_size": 15.0}}}, {"quantity": "the crystal's ionisation energy through the film's faces, as their mean, in eV", "methods_and_checks": ["Single points, in VASP unless another code is named, on r²SCAN+rVV10 structures that the learned potential PET-MAD searched, at 0 K with static nuclei. One-shot HSE06 is HSE06's energy and levels on r²SCAN+rVV10's orbitals, without self-consistency. The crystals' ionisation energies in HSE06, one-shot or self-consistent, against 9 from photoemission on oxides and GaN: 7% off on average (our mark is 10%), and 3 are too large in size; the changes between them are 71% off (mark 50%), and 24 of 27 go the right way. This missed our marks. A search with twice the effort, from another seed, found a lower form, by over 0.02 J/m², in 3 of 34 films with an ending or moved ions that keep their phase. The largest gain was 0.09 J/m², or 8% of their mean surface energy. The records give the forms so found, but a film with no such start may have missed as much. With hydrogen on the faces, the levels depend on which of several nearly tied arrangements is lowest. In 33 of our first 94 watered films with several forms, those within 0.1 eV of each other differed by over 0.5 eV in the vacuum's step, and by up to 1.9 eV, or 30% of an ionisation energy. One-shot gaps are wider than self-consistent ones by 10% in TiO2, 32% in CeO2, and within 5% of them in our other compounds that had both."], "members": [{"member": "n = 2", "r²SCAN+rVV10": 5.09, "one-shot HSE06": 5.87}, {"member": "n = 4", "r²SCAN+rVV10": 4.13, "one-shot HSE06": 4.91}], "agreement": {"margin": 0.05, "one-shot HSE06 against r²SCAN+rVV10": {"on_each_member's_sign": {"agree": 2, "disagree": 0}, "on_each_pair's_order": {"agree": 1, "disagree": 0}, "mean_difference": 0.78, "mean_absolute_difference_as_percent_of_the_mean_size": 16.9, "mean_absolute_difference_in_changes_between_members_as_percent_of_their_mean_size": 0.0}}}, {"quantity": "the energy of the change from the bare film, against free H2O at 0 K, in eV for each (H2O taken up)", "methods_and_checks": ["Single points, in VASP unless another code is named, on r²SCAN+rVV10 structures that the learned potential PET-MAD searched, at 0 K with static nuclei. One-shot HSE06 is HSE06's energy and levels on r²SCAN+rVV10's orbitals, without self-consistency. r²SCAN+rVV10's adsorption energies of water, with no vibrations, against 10 heats measured on oxides' powders: 39% off on average (our mark is 25%), and 10 are too large in size; the changes between them are 59% off (mark 50%), and 26 of 33 go the right way. This missed our marks. r²SCAN+rVV10's adsorption energies of water and ammonia, with no vibrations, against 6 from thermal desorption off single faces of TiO2 and MgO: 24% off on average (our mark is 25%), and 5 are too large in size; the changes between them are 40% off (mark 50%), and 6 of 6 go the right way. This met our marks. r²SCAN+rVV10's surface energies with water, against 7 measured on powders: 62% off on average (our mark is 25%), and 0 are too large in size; the changes between them are 92% off (mark 50%), and 13 of 17 go the right way. This missed our marks. A search with twice the effort, from another seed, found a lower form, by over 0.02 J/m², in 3 of 34 films with an ending or moved ions that keep their phase. The largest gain was 0.09 J/m², or 8% of their mean surface energy. The records give the forms so found, but a film with no such start may have missed as much."], "members": [{"member": "n = 2", "r²SCAN+rVV10": -2.11, "r²SCAN": -1.983, "PBEsol": -1.825, "LDA": -2.184, "one-shot HSE06": -1.796}, {"member": "n = 4", "r²SCAN+rVV10": -1.637, "r²SCAN": -1.507, "PBEsol": -1.443, "LDA": -1.798, "one-shot HSE06": -1.321}], "agreement": {"margin": 0.03, "all methods": {"on_each_member's_sign": {"agree": 2, "disagree": 0}, "on_each_pair's_order": {"agree": 1, "disagree": 0}}, "r²SCAN against r²SCAN+rVV10": {"on_each_member's_sign": {"agree": 2, "disagree": 0}, "on_each_pair's_order": {"agree": 1, "disagree": 0}, "mean_difference": 0.128, "mean_absolute_difference_as_percent_of_the_mean_size": 6.9, "mean_absolute_difference_in_changes_between_members_as_percent_of_their_mean_size": 0.6}, "PBEsol against r²SCAN+rVV10": {"on_each_member's_sign": {"agree": 2, "disagree": 0}, "on_each_pair's_order": {"agree": 1, "disagree": 0}, "mean_difference": 0.239, "mean_absolute_difference_as_percent_of_the_mean_size": 12.8, "mean_absolute_difference_in_changes_between_members_as_percent_of_their_mean_size": 19.2}, "LDA against r²SCAN+rVV10": {"on_each_member's_sign": {"agree": 2, "disagree": 0}, "on_each_pair's_order": {"agree": 1, "disagree": 0}, "mean_difference": -0.118, "mean_absolute_difference_as_percent_of_the_mean_size": 6.3, "mean_absolute_difference_in_changes_between_members_as_percent_of_their_mean_size": 18.4}, "one-shot HSE06 against r²SCAN+rVV10": {"on_each_member's_sign": {"agree": 2, "disagree": 0}, "on_each_pair's_order": {"agree": 1, "disagree": 0}, "mean_difference": 0.315, "mean_absolute_difference_as_percent_of_the_mean_size": 16.8, "mean_absolute_difference_in_changes_between_members_as_percent_of_their_mean_size": 0.4}}}, {"quantity": "the mean surface stress, in N/m", "methods_and_checks": ["Single points, in VASP unless another code is named, on r²SCAN+rVV10 structures that the learned potential PET-MAD searched, at 0 K with static nuclei. One-shot HSE06 is HSE06's energy and levels on r²SCAN+rVV10's orbitals, without self-consistency. It hasn't been checked against measurements. A search with twice the effort, from another seed, found a lower form, by over 0.02 J/m², in 3 of 34 films with an ending or moved ions that keep their phase. The largest gain was 0.09 J/m², or 8% of their mean surface energy. The records give the forms so found, but a film with no such start may have missed as much."], "members": [{"member": "n = 2", "r²SCAN+rVV10": 0.04}, {"member": "n = 4", "r²SCAN+rVV10": 0.23}]}]}